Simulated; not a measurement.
{"formula": "MnO2", "space_group": "Fd-3m", "property": "band gap", "method": {"name": "HSE06, without phonons or spin–orbit coupling", "program": "dft", "known_error": "In our tests on 44 magnetic insulators of 3d metals, HSE06 missed the measured gap, mostly an edge of absorption, by 0.7 eV on average, and was usually too wide."}, "notes": ["The least direct gap is taken within one spin.", "HSE06's band edges were sought on its k-mesh, at points where the ground state's bands lie at or near their edges, and where its own levels pointed to a narrower gap. So a place that symmetry doesn't fix is usually taken from those bands, and is only rough.", "Excitations within a partly filled d shell can absorb light far below this gap.", "Coordinates of k are in the reciprocal axes of the conventional cell.", "The remaining notes are on the crystal's structure and ground state.", "r²SCAN+U can choose the wrong magnetic order, or give one to a crystal that really has none."], "caution": "The crystal's structure or ground state is in some doubt; see the notes after the results.", "values": {"band_gap_eV": 3.12, "gap_type": "between opposite spins", "valence_top_at": "near k = (0.5, 0.5, 0)", "conduction_bottom_at": "Γ", "least_direct_gap_eV": 3.3, "least_direct_gap_at": "Γ", "sizes_of_the_largest_moments_within_atomic_spheres_μB": {"Mn": 2.7}}, "measured": ["Measured on MnO2 (P42/mnm): band gap 0.26 eV (powder).", "Measured on MnO2 (pyrolusite, P42/mnm): band gap 0.25 eV.", "Measured on MnO2 (phase not stated): band gap 0.25 eV.", "Measured on MnO2 (β, P42/mnm): band gap 0.26 eV.", "Measured on MnO2 (β): band gap 0.26 eV (thermal gap from intrinsic conduction, intrinsic conductivity vs temperature).", "Measured on MnO2 (P42/mnm): ordered moment 2.34 μB (for Mn).", "Measured on MnO2 (rutile, P42/mnm): ordered moment 2.34 μB (for Mn, neutron scattering)."], "structure": {"origin_choice": 2, "cell": {"a": 8.07}, "sites": [["Mn", "16c", 0, 0, 0], ["O", "32e", 0.2356, 0.2356, 0.2356]], "relaxed_in": "r²SCAN+U (U = 1.7 eV on Mn)", "starting_structure": "a calculated one from the Materials Project"}, "ground_state": {"method": "r²SCAN+U", "program": "dft", "energy_above_hull_meV_per_atom": 67, "band_gap_eV": 2.26, "magnetic_order": "ferromagnetic"}, "notes_on_the_results": {"notes": ["The valence top is in the majority spin, and the conduction bottom in the other.", "The remaining notes are on the crystal's structure and ground state.", "The crystal lies 67 meV per atom above another structure of this formula, a measured one (COD 1514234) in space group P4_2/mnm.", "The gap depends on the magnetic order: on the k-points of the final runs in r²SCAN+U, an order with opposed spins at +4.6 meV per Mn has a gap about 0.4 eV wider than the given order's."]}, "run_times": {"this_property": ["HSE06 single point with band energies (12 atoms, 4×4×4 k-mesh, bands at 2 k-points, spin-polarised): 21 s on 16 vCPUs (AMD EPYC)."]}}